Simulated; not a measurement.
{"formula": "ZrIn3", "space_group": "I4/mmm", "property": "Bader charges", "method": {"name": "r²SCAN, with Bader's analysis of the density", "program": "our DFT code", "known_error": "In our tests on over 100 crystals, our DFT code's and VASP's mean charges of an element differed by 0.01 e in the median, and by about 0.3 e at most, in perchlorates, where our DFT code's match a calculation with all the electrons."}, "notes": ["Sites are numbered by element in the order of the structure's list, and are given only where an element's atoms differ by 0.05 e or more.", "A Bader charge is not an oxidation state: in a salt it's usually smaller, and in an alloy it also counts how the atoms share the space.", "Our own script averages the atoms' charges, and gives any maximum of the density on a bond between two like atoms of a non-metal or metalloid to those atoms.", "Electrons between the atoms, as in an electride, count as an atom's unless the density has a maximum there."], "caution": "The crystal's structure or ground state is in some doubt; see the notes after the results.", "values": {"mean_charges_e": {"Zr": 1.15, "In": -0.38}, "charges_of_unlike_sites_e": {"In1": -0.48, "In2": -0.34}, "mean_basin_volumes_Å3": {"Zr": 17.8, "In": 23.9}}, "structure": {"cell": {"a": 4.255, "c": 9.888}, "sites": [["Zr", "2a", 0, 0, 0], ["In", "2b", 0, 0, 0.5], ["In", "4d", 0, 0.5, 0.25]], "relaxed_in": "r²SCAN", "starting_structure": "a calculated one from the Materials Project"}, "ground_state": {"method": "r²SCAN", "program": "our DFT code", "energy_above_hull_meV_per_atom": 0, "magnetic_order": "none"}, "notes_on_the_results": {"notes": ["The remaining notes are on the crystal's structure and ground state.", "Only estimates put some other structures of this formula higher, so one may still be lower. They rest partly on a stored DFT result in ABINIT's r²SCAN, shifted by a fit to the scale of our DFT code's r²SCAN, and partly on a structure that a learned potential relaxed, and DFT didn't."]}, "run_times": {"this_property": ["Our DFT code, r²SCAN single point with Bader charges (4 atoms, 3,087 k-points): 15 s on 4 vCPUs (AMD EPYC)."]}}